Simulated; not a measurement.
{"formula": "Mg3ZrIr4", "space_group": "Im-3m", "property": "electric field gradients and quadrupole couplings", "method": {"name": "r²SCAN", "program": "dft", "known_error": "These runs use's own PAW data, which differ from the ground state's."}, "notes": ["The gradients are for atoms at rest. Vzz is the tensor's principal value of largest size. A coupling is the size of eQVzz/h, for the isotope's tabulated quadrupole moment Q (Stone, IAEA, INDC(NDS)-0833, 2021).", "Spin–orbit coupling is left out, which can move the gradients at and beside Ir. In our tests it moved some heavy elements' by next to nothing, and Bi's in Bi₂Se₃ by over half."], "caution": "Some of these results are doubtful; see the notes after them.", "structure": {"cell": {"a": 6.282}, "sites": [["Mg", "6b", 0, 0.5, 0.5], ["Zr", "2a", 0, 0, 0], ["Ir", "8c", 0.25, 0.25, 0.25]], "relaxed_in": "r²SCAN", "starting_structure": "a calculated one from the Alexandria database"}, "values": {"sites": {"Mg": {"Vzz_1e21_V_per_m2": -0.11, "asymmetry": 0.0, "isotope": "25Mg", "quadrupole_coupling_size_MHz": 0.552, "highest_NQR_line_MHz": 0.166}, "Zr": {"Vzz_1e21_V_per_m2": 0.0}, "Ir": {"Vzz_1e21_V_per_m2": 11.4, "asymmetry": 0.0, "Vzz_axis": "along ⟨111⟩ (towards a neighbouring Zr)", "isotope": "191Ir", "quadrupole_coupling_size_MHz": 226, "highest_NQR_line_MHz": 113}}}, "ground_state": {"method": "r²SCAN", "program": "dft", "energy_above_hull_meV_per_atom": 24, "magnetic_order": "none"}, "notes_on_the_results": {"notes": ["Among the atoms of Ir, Vzz lies along 4 different directions.", "By Löwdin's projections in the DFT code, Ir's d orbitals hold 8.40 electrons, and dxy + dx²−y² − (dxz + dyz)/2 − dz² is +0.20, with z along the axis of Vzz. These counts move charge from anions to cations, so they compare only between sites with like neighbours, and to about 0.03 electron. A positive imbalance makes Vzz more positive, but uneven p orbitals, which aren't counted, often outweigh it.", "The gradient at Ir is less sure than the known error says.", "At Mg, a coarser mesh of k-points may change the gradient by up to a quarter, or by 0.04 × 10²¹ V/m² where it is small.", "The remaining notes are on the crystal's structure and ground state.", "Another structure of this formula, one built by analogy with a form of Mg₃ZrCd₄, in space group P4/mmm, lies 17 meV per atom below the crystal."]}, "run_times": {"this_property": ["r²SCAN single point with electric field gradients (8 atoms, 15×15×15 k-mesh): 17 s on 4 vCPUs (Intel Xeon).", "r²SCAN single point with electric field gradients on a coarser k-mesh as a check (8 atoms, 12×12×12 k-mesh): 12 s on 4 vCPUs (Intel Xeon).", "r²SCAN single point (8 atoms, 9×9×9 k-mesh): 14 s on 4 vCPUs (Intel Xeon).", "Together these used 2.9 vCPU-minutes."]}}